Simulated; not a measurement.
{"material": "amorphous Zr₀.₉Al₀.₁O₁.₉₅ on GaN", "family": "amorphous insulators on GaN and silicon carbide", "design": {"channel": "GaN", "host": "Zr", "guest": "Al", "share": 0.1, "nitrogen": 0}, "what": "one periodic stack of amorphous Zr₀.₉Al₀.₁O₁.₉₅ and GaN(0001), with two interfaces", "formula": "Al4Ga120Zr33H18N120O81", "method": "Quenched from the melt with the learned potential PET-MAD, and partly relaxed in r²SCAN with the channel's inner planes held. The barriers use this stack's line-up, HSE06 edges for the channel, and dielectric-dependent PBE0 edges for the vibrating glass. The channel is two mirrored halves, whose backs are capped with hydrogen and face each other across a gap.", "check_against_measurements": {"summary": "Barriers for holes were compared with 18 photoemission values from three groups, mostly of simple oxides on GaN. A change of insulator within one group's values was 0.63 eV off, against 1.03 eV for predicting no change, but among the metal oxides alone it was hardly better than predicting no change. Barriers for electrons failed the same check (1.6 eV off, no better than no change), and oxynitrides, the interface's own dipole and the other properties are unchecked.", "properties": {"barrier for holes": {"bar": "missed, with an error in a change of 0.63 eV, where 0.5 was allowed and predicting no change gives 1.03", "least_change_taken_as_resolved": "0.65 eV"}}, "failed": {"barrier for electrons": "an error in a change of 1.63 eV, against a bar of 0.50 and 1.60 for predicting no change"}}, "known_limit": "Against 12 measured cases on GaN and SiC, ten of this method's conduction edges were within about 0.8 eV, as often high as low. MgO's was about 3 eV too low, and that of an oxide of Al and Ti 1.5 eV too high. So a change in the barrier for electrons between insulators was no better than predicting none.", "caveats": ["By our own rule, a cell is partly crystallised if its cations' strongest Bragg peak is over half a perfect crystal's. Glassy ones have 0.15 to 0.4 of it, and some lie between.", "The hybrid's gaps of these glasses can miss those of real films by about 2 eV either way. Silica's is 9.9 eV against a measured 8.9 (Afanas'ev and Stesmans, 2000), and MgO's barriers on GaN are 2.3 eV for holes and 0.1 for electrons, against a measured 1.2 and 2.8 (Supardan and colleagues, 2019)."], "against_photoemission": "This very pair wasn't compared. In the check's ZrO₂ on GaN, the insulator's conduction edge over the channel's valence edge is 0.32 eV below one group's measured value, and the barrier for holes is 0.75 eV above one group's measured value. This design may miss by another amount.", "quench_ps": 13.8, "partly_crystallised": false, "strongest_bragg_peak_of_the_cations": 0.247, "barriers_ev": {"electrons": 1.225, "holes": 1.266}, "r2scan_gap_at_one_k_point_ev": 2.173, "largest_force_left_ev_angstrom": 0.041, "structure_from_learned_potential": {"lattice_angstrom": [[9.567, 5.524, 0.0], [-9.567, 5.524, 0.0], [0.0, 0.0, 45.368]], "sites_fractional": [["Ga", 0.0023, 0.5048, 0.6197], ["Ga", 0.1686, 0.8336, 0.6184], ["Ga", 0.0082, 0.0019, 0.6208], ["Ga", 0.1659, 0.3338, 0.6181], ["Ga", 0.3315, 0.6625, 0.616], ["Ga", 0.3345, 0.1716, 0.6179], ["Ga", 0.5016, 0.4981, 0.6178], ["Ga", 0.6672, 0.8338, 0.6191], ["Ga", 0.5001, 0.0001, 0.6105], ["Ga", 0.6734, 0.337, 0.6191], ["Ga", 0.8345, 0.6663, 0.6203], ["Ga", 0.8378, 0.167, 0.6195], ["N", 0.1682, 0.6689, 0.6036], ["N", 0.3339, 0.0026, 0.604], ["N", 0.1673, 0.1675, 0.6037], ["N", 0.3343, 0.4973, 0.6035], ["N", 0.5003, 0.8325, 0.6035], ["N", 0.5052, 0.3335, 0.6043], ["N", 0.6677, 0.6683, 0.6052], ["N", 0.8374, 0.9983, 0.6056], ["N", 0.6699, 0.1659, 0.6047], ["N", 0.8367, 0.503, 0.6038], ["N", 0.0021, 0.8339, 0.6055], ["N", 0.9981, 0.3361, 0.6048], ["Ga", 0.1658, 0.6665, 0.561], ["Ga", 0.3314, 0.0002, 0.5603], ["Ga", 0.1659, 0.1664, 0.5612], ["Ga", 0.3332, 0.4986, 0.5608], ["Ga", 0.5004, 0.8316, 0.5601], ["Ga", 0.5011, 0.3335, 0.5613], ["Ga", 0.6674, 0.6668, 0.5618], ["Ga", 0.8346, 0.9997, 0.5621], ["Ga", 0.6695, 0.169, 0.5607], ["Ga", 0.8344, 0.5011, 0.5615], ["Ga", 0.9995, 0.8334, 0.5621], ["Ga", 0.9998, 0.3343, 0.5617], ["N", 0.0, 0.5, 0.5471], ["N", 0.1667, 0.8333, 0.5471], ["N", 0.0, 0.0, 0.5471], ["N", 0.1667, 0.3333, 0.5471], ["N", 0.3333, 0.6667, 0.5471], ["N", 0.3333, 0.1667, 0.5471], ["N", 0.5, 0.5, 0.5471], ["N", 0.6667, 0.8333, 0.5471], ["N", 0.5, 0.0, 0.5471], ["N", 0.6667, 0.3333, 0.5471], ["N", 0.8333, 0.6667, 0.5471], ["N", 0.8333, 0.1667, 0.5471], ["Ga", 0.0, 0.5, 0.504], ["Ga", 0.1667, 0.8333, 0.504], ["Ga", 0.0, 0.0, 0.504], ["Ga", 0.1667, 0.3333, 0.504], ["Ga", 0.3333, 0.6667, 0.504], ["Ga", 0.3333, 0.1667, 0.504], ["Ga", 0.5, 0.5, 0.504], ["Ga", 0.6667, 0.8333, 0.504], ["Ga", 0.5, 0.0, 0.504], ["Ga", 0.6667, 0.3333, 0.504], ["Ga", 0.8333, 0.6667, 0.504], ["Ga", 0.8333, 0.1667, 0.504], ["N", 0.1667, 0.6667, 0.4898], ["N", 0.3333, 1.0, 0.4898], ["N", 0.1667, 0.1667, 0.4898], ["N", 0.3333, 0.5, 0.4898], ["N", 0.5, 0.8333, 0.4898], ["N", 0.5, 0.3333, 0.4898], ["N", 0.6667, 0.6667, 0.4898], ["N", 0.8333, 1.0, 0.4898], ["N", 0.6667, 0.1667, 0.4898], ["N", 0.8333, 0.5, 0.4898], ["N", 0.0, 0.8333, 0.4898], ["N", 1.0, 0.3333, 0.4898], ["Ga", 0.1667, 0.6667, 0.4467], ["Ga", 0.3333, 1.0, 0.4467], ["Ga", 0.1667, 0.1667, 0.4467], ["Ga", 0.3333, 0.5, 0.4467], ["Ga", 0.5, 0.8333, 0.4467], ["Ga", 0.5, 0.3333, 0.4467], ["Ga", 0.6667, 0.6667, 0.4467], ["Ga", 0.8333, 1.0, 0.4467], ["Ga", 0.6667, 0.1667, 0.4467], ["Ga", 0.8333, 0.5, 0.4467], ["Ga", 0.0, 0.8333, 0.4467], ["Ga", 1.0, 0.3333, 0.4467], ["N", 0.0, 0.5, 0.4326], ["N", 0.1667, 0.8333, 0.4326], ["N", 0.0, 0.0, 0.4326], ["N", 0.1667, 0.3333, 0.4326], ["N", 0.3333, 0.6667, 0.4326], ["N", 0.3333, 0.1667, 0.4326], ["N", 0.5, 0.5, 0.4326], ["N", 0.6667, 0.8333, 0.4326], ["N", 0.5, 0.0, 0.4326], ["N", 0.6667, 0.3333, 0.4326], ["N", 0.8333, 0.6667, 0.4326], ["N", 0.8333, 0.1667, 0.4326], ["Ga", 0.0, 0.5, 0.3895], ["Ga", 0.1667, 0.8333, 0.3895], ["Ga", 0.0, 0.0, 0.3895], ["Ga", 0.1667, 0.3333, 0.3895], ["Ga", 0.3333, 0.6667, 0.3895], ["Ga", 0.3333, 0.1667, 0.3895], ["Ga", 0.5, 0.5, 0.3895], ["Ga", 0.6667, 0.8333, 0.3895], ["Ga", 0.5, 0.0, 0.3895], ["Ga", 0.6667, 0.3333, 0.3895], ["Ga", 0.8333, 0.6667, 0.3895], ["Ga", 0.8333, 0.1667, 0.3895], ["N", 0.1667, 0.6667, 0.3754], ["N", 0.3333, 1.0, 0.3754], ["N", 0.1667, 0.1667, 0.3754], ["N", 0.3333, 0.5, 0.3754], ["N", 0.5, 0.8333, 0.3754], ["N", 0.5, 0.3333, 0.3754], ["N", 0.6667, 0.6667, 0.3754], ["N", 0.8333, 1.0, 0.3754], ["N", 0.6667, 0.1667, 0.3754], ["N", 0.8333, 0.5, 0.3754], ["N", 0.0, 0.8333, 0.3754], ["N", 1.0, 0.3333, 0.3754], ["H", 0.3333, 1.0, 0.3529], ["H", 0.1667, 0.1667, 0.3529], ["H", 0.3333, 0.5, 0.3529], ["H", 0.5, 0.8333, 0.3529], ["H", 0.6667, 0.6667, 0.3529], ["H", 0.6667, 0.1667, 0.3529], ["H", 0.8333, 0.5, 0.3529], ["H", 0.0, 0.8333, 0.3529], ["H", 1.0, 0.3333, 0.3529], ["Ga", 0.0049, 0.5033, 0.9976], ["Ga", 0.1687, 0.8343, 0.9988], ["Ga", 0.995, 0.9967, 0.9989], ["Ga", 0.1681, 0.3402, 0.9984], ["Ga", 0.3388, 0.6712, 0.0013], ["Ga", 0.3302, 0.166, 0.9997], ["Ga", 0.5028, 0.4986, 0.0001], ["Ga", 0.6665, 0.835, 0.0017], ["Ga", 0.5042, 0.0037, 0.0027], ["Ga", 0.6654, 0.3289, 0.0035], ["Ga", 0.8327, 0.6656, 0.9996], ["Ga", 0.8339, 0.1689, 0.9976], ["N", 0.1695, 0.6698, 0.0139], ["N", 0.3337, 0.0019, 0.0139], ["N", 0.1619, 0.1678, 0.0127], ["N", 0.3372, 0.5018, 0.0139], ["N", 0.502, 0.8354, 0.0158], ["N", 0.4969, 0.3303, 0.0149], ["N", 0.6667, 0.6662, 0.0142], ["N", 0.8342, 0.0027, 0.0137], ["N", 0.6712, 0.1673, 0.0163], ["N", 0.8364, 0.5009, 0.0132], ["N", 0.9996, 0.8321, 0.0135], ["N", 0.0016, 0.3362, 0.0129], ["Ga", 0.1667, 0.6671, 0.0568], ["Ga", 0.333, 0.0002, 0.057], ["Ga", 0.1656, 0.167, 0.0564], ["Ga", 0.3337, 0.4999, 0.057], ["Ga", 0.5002, 0.8333, 0.0581], ["Ga", 0.4989, 0.3326, 0.0576], ["Ga", 0.6667, 0.6663, 0.0572], ["Ga", 0.8341, 0.0014, 0.0568], ["Ga", 0.6681, 0.1665, 0.0581], ["Ga", 0.8351, 0.5009, 0.0568], ["Ga", 0.0001, 0.8333, 0.0567], ["Ga", 0.0, 0.3336, 0.0561], ["N", 0.0, 0.5, 0.0714], ["N", 0.1667, 0.8333, 0.0714], ["N", 0.0, 0.0, 0.0714], ["N", 0.1667, 0.3333, 0.0714], ["N", 0.3333, 0.6667, 0.0714], ["N", 0.3333, 0.1667, 0.0714], ["N", 0.5, 0.5, 0.0714], ["N", 0.6667, 0.8333, 0.0714], ["N", 0.5, 0.0, 0.0714], ["N", 0.6667, 0.3333, 0.0714], ["N", 0.8333, 0.6667, 0.0714], ["N", 0.8333, 0.1667, 0.0714], ["Ga", 0.0, 0.5, 0.1145], ["Ga", 0.1667, 0.8333, 0.1145], ["Ga", 0.0, 0.0, 0.1145], ["Ga", 0.1667, 0.3333, 0.1145], ["Ga", 0.3333, 0.6667, 0.1145], ["Ga", 0.3333, 0.1667, 0.1145], ["Ga", 0.5, 0.5, 0.1145], ["Ga", 0.6667, 0.8333, 0.1145], ["Ga", 0.5, 0.0, 0.1145], ["Ga", 0.6667, 0.3333, 0.1145], ["Ga", 0.8333, 0.6667, 0.1145], ["Ga", 0.8333, 0.1667, 0.1145], ["N", 0.1667, 0.6667, 0.1286], ["N", 0.3333, 1.0, 0.1286], ["N", 0.1667, 0.1667, 0.1286], ["N", 0.3333, 0.5, 0.1286], ["N", 0.5, 0.8333, 0.1286], ["N", 0.5, 0.3333, 0.1286], ["N", 0.6667, 0.6667, 0.1286], ["N", 0.8333, 1.0, 0.1286], ["N", 0.6667, 0.1667, 0.1286], ["N", 0.8333, 0.5, 0.1286], ["N", 0.0, 0.8333, 0.1286], ["N", 1.0, 0.3333, 0.1286], ["Ga", 0.1667, 0.6667, 0.1717], ["Ga", 0.3333, 1.0, 0.1717], ["Ga", 0.1667, 0.1667, 0.1717], ["Ga", 0.3333, 0.5, 0.1717], ["Ga", 0.5, 0.8333, 0.1717], ["Ga", 0.5, 0.3333, 0.1717], ["Ga", 0.6667, 0.6667, 0.1717], ["Ga", 0.8333, 1.0, 0.1717], ["Ga", 0.6667, 0.1667, 0.1717], ["Ga", 0.8333, 0.5, 0.1717], ["Ga", 0.0, 0.8333, 0.1717], ["Ga", 1.0, 0.3333, 0.1717], ["N", 0.0, 0.5, 0.1859], ["N", 0.1667, 0.8333, 0.1859], ["N", 0.0, 0.0, 0.1859], ["N", 0.1667, 0.3333, 0.1859], ["N", 0.3333, 0.6667, 0.1859], ["N", 0.3333, 0.1667, 0.1859], ["N", 0.5, 0.5, 0.1859], ["N", 0.6667, 0.8333, 0.1859], ["N", 0.5, 0.0, 0.1859], ["N", 0.6667, 0.3333, 0.1859], ["N", 0.8333, 0.6667, 0.1859], ["N", 0.8333, 0.1667, 0.1859], ["Ga", 0.0, 0.5, 0.229], ["Ga", 0.1667, 0.8333, 0.229], ["Ga", 0.0, 0.0, 0.229], ["Ga", 0.1667, 0.3333, 0.229], ["Ga", 0.3333, 0.6667, 0.229], ["Ga", 0.3333, 0.1667, 0.229], ["Ga", 0.5, 0.5, 0.229], ["Ga", 0.6667, 0.8333, 0.229], ["Ga", 0.5, 0.0, 0.229], ["Ga", 0.6667, 0.3333, 0.229], ["Ga", 0.8333, 0.6667, 0.229], ["Ga", 0.8333, 0.1667, 0.229], ["N", 0.1667, 0.6667, 0.2431], ["N", 0.3333, 1.0, 0.2431], ["N", 0.1667, 0.1667, 0.2431], ["N", 0.3333, 0.5, 0.2431], ["N", 0.5, 0.8333, 0.2431], ["N", 0.5, 0.3333, 0.2431], ["N", 0.6667, 0.6667, 0.2431], ["N", 0.8333, 1.0, 0.2431], ["N", 0.6667, 0.1667, 0.2431], ["N", 0.8333, 0.5, 0.2431], ["N", 0.0, 0.8333, 0.2431], ["N", 1.0, 0.3333, 0.2431], ["H", 0.3333, 1.0, 0.2656], ["H", 0.1667, 0.1667, 0.2656], ["H", 0.3333, 0.5, 0.2656], ["H", 0.5, 0.8333, 0.2656], ["H", 0.6667, 0.6667, 0.2656], ["H", 0.6667, 0.1667, 0.2656], ["H", 0.8333, 0.5, 0.2656], ["H", 0.0, 0.8333, 0.2656], ["H", 1.0, 0.3333, 0.2656], ["O", 0.9696, 0.1567, 0.8082], ["Zr", 0.416, 0.3284, 0.6904], ["Zr", 0.8353, 0.5033, 0.6843], ["Zr", 0.2004, 0.5607, 0.9329], ["O", 0.49, 0.3198, 0.9101], ["O", 0.1797, 0.4691, 0.7608], ["O", 0.3318, 0.7687, 0.911], ["O", 0.6288, 0.668, 0.7138], ["O", 0.6698, 0.332, 0.7567], ["O", 0.2717, 0.0306, 0.896], ["Zr", 0.2067, 0.6955, 0.6843], ["Zr", 0.1496, 0.9898, 0.9344], ["Zr", 0.4903, 0.1453, 0.8852], ["O", 0.5092, 0.4629, 0.9596], ["O", 0.1376, 0.5061, 0.8219], ["O", 0.9718, 0.8724, 0.9031], ["O", 0.4072, 0.1397, 0.7057], ["O", 0.1989, 0.1837, 0.7082], ["O", 0.0331, 0.2737, 0.7251], ["Al", 0.4987, 0.8882, 0.7337], ["O", 0.641, 0.2359, 0.8536], ["O", 0.7074, 0.6876, 0.7692], ["O", 0.1169, 0.7548, 0.8478], ["O", 0.7472, 0.337, 0.9119], ["O", 0.2034, 0.3902, 0.9577], ["Zr", 0.6643, 0.2669, 0.7991], ["O", 0.4424, 0.1663, 0.8003], ["O", 0.331, 0.1759, 0.658], ["O", 0.2251, 0.8521, 0.7143], ["O", 0.4353, 0.3722, 0.7416], ["O", 0.836, 0.1328, 0.6596], ["Zr", 0.3014, 0.6155, 0.791], ["O", 0.0232, 0.546, 0.6599], ["O", 0.8798, 0.5661, 0.8646], ["O", 0.5868, 0.0675, 0.912], ["Zr", 0.0199, 0.1678, 0.685], ["O", 0.6363, 0.8175, 0.9058], ["O", 0.6536, 0.3065, 0.9632], ["Zr", 0.5444, 0.9026, 0.8391], ["O", 0.8312, 0.6483, 0.6601], ["O", 0.8003, 0.6493, 0.9585], ["O", 0.4262, 0.5404, 0.7967], ["O", 0.6223, 0.4021, 0.7049], ["O", 0.8257, 0.1796, 0.9579], ["O", 0.0571, 0.9775, 0.8411], ["Zr", 0.2366, 0.336, 0.7424], ["Zr", 0.1916, 0.1335, 0.8696], ["Al", 0.6842, 0.1832, 0.9428], ["O", 0.3656, 0.7854, 0.763], ["O", 0.2013, 0.8518, 0.6592], ["Al", 0.7116, 0.9895, 0.6806], ["O", 0.914, 0.9625, 0.7695], ["O", 0.3824, 0.2131, 0.8529], ["O", 0.8225, 0.3304, 0.7118], ["O", 0.6103, 0.4439, 0.7979], ["O", 0.4978, 0.0408, 0.7505], ["O", 0.1216, 0.5473, 0.8909], ["Zr", 0.1992, 0.0017, 0.6902], ["O", 0.1332, 0.3117, 0.6574], ["Zr", 0.5156, 0.865, 0.9347], ["O", 0.1668, 0.9093, 0.7783], ["Zr", 0.9257, 0.7686, 0.8631], ["Zr", 0.6035, 0.2001, 0.7188], ["O", 0.8439, 0.3993, 0.8204], ["Zr", 0.8066, 0.8271, 0.7317], ["O", 0.4012, 0.7506, 0.7072], ["O", 0.7126, 0.3421, 0.6579], ["O", 0.5241, 0.5057, 0.8457], ["O", 0.166, 0.1897, 0.9094], ["O", 0.048, 0.5335, 0.958], ["O", 0.1733, 0.8615, 0.9587], ["Zr", 0.0588, 0.7501, 0.7419], ["Zr", 0.2583, 0.7194, 0.8696], ["O", 0.7021, 0.6192, 0.9067], ["Zr", 0.072, 0.0475, 0.7978], ["Zr", 0.9624, 0.3941, 0.7445], ["Zr", 0.3303, 0.3419, 0.9334], ["O", 0.8219, 0.2333, 0.772], ["O", 0.6081, 0.0534, 0.8056], ["Zr", 0.666, 0.4537, 0.9341], ["O", 0.2054, 0.2874, 0.8395], ["O", 0.0456, 0.0154, 0.6617], ["Zr", 0.4793, 0.644, 0.6849], ["O", 0.4899, 0.4897, 0.6586], ["O", 0.6292, 0.8327, 0.6595], ["O", 0.0206, 0.8939, 0.7206], ["O", 0.3647, 0.6969, 0.9608], ["O", 0.5373, 0.017, 0.9631], ["O", 0.4406, 0.708, 0.8578], ["O", 0.7397, 0.7504, 0.8555], ["Zr", 0.6688, 0.658, 0.8137], ["O", 0.0162, 0.5889, 0.7737], ["O", 0.5983, 0.0211, 0.7017], ["Zr", 0.4055, 0.3381, 0.8166], ["Zr", 0.5435, 0.6221, 0.8824], ["O", 0.8787, 0.7024, 0.8156], ["Zr", 0.7727, 0.0308, 0.7832], ["Zr", 0.8343, 0.3664, 0.8708], ["O", 0.6721, 0.8576, 0.812], ["Zr", 0.6394, 0.5, 0.7482], ["O", 0.837, 0.9815, 0.703], ["O", 0.8463, 0.632, 0.729], ["O", 0.2311, 0.226, 0.7823], ["Zr", 0.988, 0.5988, 0.8177], ["O", 0.9694, 0.9585, 0.9577], ["O", 0.3718, 0.5163, 0.9086], ["Al", 0.0611, 0.315, 0.8318], ["O", 0.6625, 0.8319, 0.9608], ["O", 0.0535, 0.5846, 0.7161], ["O", 0.662, 0.9093, 0.7491], ["O", 0.4319, 0.9544, 0.8644], ["Zr", 0.7945, 0.8042, 0.9334], ["O", 0.3577, 0.8073, 0.8167], ["O", 0.3345, 0.4607, 0.7049], ["Zr", 0.3698, 0.9626, 0.7858], ["O", 0.2909, 0.1627, 0.9591], ["O", 0.9459, 0.2803, 0.8608], ["O", 0.3238, 0.6492, 0.6562]]}, "structure_after_r2scan": {"lattice_angstrom": [[9.567, 5.524, 0.0], [-9.567, 5.524, 0.0], [0.0, 0.0, 45.368]], "sites_fractional": [["Ga", 0.0007, 0.5041, 0.6197], ["Ga", 0.1674, 0.8328, 0.6185], ["Ga", 0.0068, 0.0007, 0.6209], ["Ga", 0.164, 0.3322, 0.6185], ["Ga", 0.3298, 0.6615, 0.6162], ["Ga", 0.3331, 0.1706, 0.618], ["Ga", 0.4998, 0.497, 0.6181], ["Ga", 0.6655, 0.8327, 0.6194], ["Ga", 0.4988, 0.9993, 0.6107], ["Ga", 0.6726, 0.336, 0.619], ["Ga", 0.8331, 0.6653, 0.6205], ["Ga", 0.8359, 0.1658, 0.6196], ["N", 0.1671, 0.6682, 0.6035], ["N", 0.3327, 0.0019, 0.604], ["N", 0.1659, 0.1667, 0.6037], ["N", 0.3326, 0.4961, 0.6037], ["N", 0.4988, 0.8316, 0.6036], ["N", 0.504, 0.333, 0.6044], ["N", 0.6663, 0.6673, 0.6054], ["N", 0.836, 0.9973, 0.6057], ["N", 0.6688, 0.165, 0.6045], ["N", 0.8358, 0.5027, 0.6038], ["N", 0.0008, 0.833, 0.6056], ["N", 0.9968, 0.3351, 0.6049], ["Ga", 0.1657, 0.6664, 0.5611], ["Ga", 0.3312, 0.0002, 0.5604], ["Ga", 0.1657, 0.1665, 0.5613], ["Ga", 0.3329, 0.4983, 0.561], ["Ga", 0.5002, 0.8315, 0.5602], ["Ga", 0.5009, 0.3336, 0.5615], ["Ga", 0.6673, 0.6667, 0.562], ["Ga", 0.8345, 0.9996, 0.5622], ["Ga", 0.6693, 0.1689, 0.5608], ["Ga", 0.8344, 0.5012, 0.5616], ["Ga", 0.9992, 0.8332, 0.5622], ["Ga", 0.9997, 0.3343, 0.5619], ["N", 0.0, 0.5, 0.5471], ["N", 0.1667, 0.8333, 0.5471], ["N", 0.0, 0.0, 0.5471], ["N", 0.1667, 0.3333, 0.5471], ["N", 0.3333, 0.6667, 0.5471], ["N", 0.3333, 0.1667, 0.5471], ["N", 0.5, 0.5, 0.5471], ["N", 0.6667, 0.8333, 0.5471], ["N", 0.5, 0.0, 0.5471], ["N", 0.6667, 0.3333, 0.5471], ["N", 0.8333, 0.6667, 0.5471], ["N", 0.8333, 0.1667, 0.5471], ["Ga", 0.0, 0.5, 0.504], ["Ga", 0.1667, 0.8333, 0.504], ["Ga", 0.0, 0.0, 0.504], ["Ga", 0.1667, 0.3333, 0.504], ["Ga", 0.3333, 0.6667, 0.504], ["Ga", 0.3333, 0.1667, 0.504], ["Ga", 0.5, 0.5, 0.504], ["Ga", 0.6667, 0.8333, 0.504], ["Ga", 0.5, 0.0, 0.504], ["Ga", 0.6667, 0.3333, 0.504], ["Ga", 0.8333, 0.6667, 0.504], ["Ga", 0.8333, 0.1667, 0.504], ["N", 0.1667, 0.6667, 0.4898], ["N", 0.3333, 1.0, 0.4898], ["N", 0.1667, 0.1667, 0.4898], ["N", 0.3333, 0.5, 0.4898], ["N", 0.5, 0.8333, 0.4898], ["N", 0.5, 0.3333, 0.4898], ["N", 0.6667, 0.6667, 0.4898], ["N", 0.8333, 1.0, 0.4898], ["N", 0.6667, 0.1667, 0.4898], ["N", 0.8333, 0.5, 0.4898], ["N", 0.0, 0.8333, 0.4898], ["N", 1.0, 0.3333, 0.4898], ["Ga", 0.1667, 0.6667, 0.4467], ["Ga", 0.3333, 1.0, 0.4467], ["Ga", 0.1667, 0.1667, 0.4467], ["Ga", 0.3333, 0.5, 0.4467], ["Ga", 0.5, 0.8333, 0.4467], ["Ga", 0.5, 0.3333, 0.4467], ["Ga", 0.6667, 0.6667, 0.4467], ["Ga", 0.8333, 1.0, 0.4467], ["Ga", 0.6667, 0.1667, 0.4467], ["Ga", 0.8333, 0.5, 0.4467], ["Ga", 0.0, 0.8333, 0.4467], ["Ga", 1.0, 0.3333, 0.4467], ["N", 0.0, 0.5, 0.4326], ["N", 0.1667, 0.8333, 0.4326], ["N", 0.0, 0.0, 0.4326], ["N", 0.1667, 0.3333, 0.4326], ["N", 0.3333, 0.6667, 0.4326], ["N", 0.3333, 0.1667, 0.4326], ["N", 0.5, 0.5, 0.4326], ["N", 0.6667, 0.8333, 0.4326], ["N", 0.5, 0.0, 0.4326], ["N", 0.6667, 0.3333, 0.4326], ["N", 0.8333, 0.6667, 0.4326], ["N", 0.8333, 0.1667, 0.4326], ["Ga", 0.0, 0.5, 0.3895], ["Ga", 0.1667, 0.8333, 0.3895], ["Ga", 0.0, 0.0, 0.3895], ["Ga", 0.1667, 0.3333, 0.3895], ["Ga", 0.3333, 0.6667, 0.3895], ["Ga", 0.3333, 0.1667, 0.3895], ["Ga", 0.5, 0.5, 0.3895], ["Ga", 0.6667, 0.8333, 0.3895], ["Ga", 0.5, 0.0, 0.3895], ["Ga", 0.6667, 0.3333, 0.3895], ["Ga", 0.8333, 0.6667, 0.3895], ["Ga", 0.8333, 0.1667, 0.3895], ["N", 0.1667, 0.6667, 0.3754], ["N", 0.3333, 1.0, 0.3754], ["N", 0.1667, 0.1667, 0.3754], ["N", 0.3333, 0.5, 0.3754], ["N", 0.5, 0.8333, 0.3754], ["N", 0.5, 0.3333, 0.3754], ["N", 0.6667, 0.6667, 0.3754], ["N", 0.8333, 1.0, 0.3754], ["N", 0.6667, 0.1667, 0.3754], ["N", 0.8333, 0.5, 0.3754], ["N", 0.0, 0.8333, 0.3754], ["N", 1.0, 0.3333, 0.3754], ["H", 0.3333, 1.0, 0.3529], ["H", 0.1667, 0.1667, 0.3529], ["H", 0.3333, 0.5, 0.3529], ["H", 0.5, 0.8333, 0.3529], ["H", 0.6667, 0.6667, 0.3529], ["H", 0.6667, 0.1667, 0.3529], ["H", 0.8333, 0.5, 0.3529], ["H", 0.0, 0.8333, 0.3529], ["H", 1.0, 0.3333, 0.3529], ["Ga", 0.004, 0.5029, 0.9978], ["Ga", 0.1673, 0.8336, 0.9989], ["Ga", 0.9933, 0.9955, 0.9989], ["Ga", 0.1669, 0.3392, 0.9986], ["Ga", 0.3374, 0.6704, 0.0012], ["Ga", 0.3287, 0.1649, 0.9997], ["Ga", 0.5012, 0.4975, 1.0], ["Ga", 0.6651, 0.8344, 0.0016], ["Ga", 0.5033, 0.003, 0.0028], ["Ga", 0.664, 0.3281, 0.0035], ["Ga", 0.8313, 0.6648, 0.9994], ["Ga", 0.8326, 0.1684, 0.9977], ["N", 0.1688, 0.6693, 0.0139], ["N", 0.3327, 0.0013, 0.0139], ["N", 0.1606, 0.1668, 0.0127], ["N", 0.3362, 0.5012, 0.0138], ["N", 0.5009, 0.8347, 0.0158], ["N", 0.4956, 0.3295, 0.0149], ["N", 0.6656, 0.6655, 0.0141], ["N", 0.833, 0.002, 0.0137], ["N", 0.6701, 0.1668, 0.0163], ["N", 0.8352, 0.5003, 0.0131], ["N", 0.9983, 0.8313, 0.0135], ["N", 0.0006, 0.3355, 0.0129], ["Ga", 0.1666, 0.6672, 0.0568], ["Ga", 0.3329, 0.0002, 0.057], ["Ga", 0.1653, 0.1669, 0.0564], ["Ga", 0.3336, 0.4999, 0.0569], ["Ga", 0.5001, 0.8333, 0.058], ["Ga", 0.4987, 0.3325, 0.0576], ["Ga", 0.6665, 0.6663, 0.0571], ["Ga", 0.8338, 0.0013, 0.0567], ["Ga", 0.668, 0.1664, 0.0581], ["Ga", 0.8349, 0.5009, 0.0567], ["Ga", 0.9998, 0.8331, 0.0566], ["Ga", 0.9999, 0.3335, 0.0562], ["N", 0.0, 0.5, 0.0714], ["N", 0.1667, 0.8333, 0.0714], ["N", 0.0, 0.0, 0.0714], ["N", 0.1667, 0.3333, 0.0714], ["N", 0.3333, 0.6667, 0.0714], ["N", 0.3333, 0.1667, 0.0714], ["N", 0.5, 0.5, 0.0714], ["N", 0.6667, 0.8333, 0.0714], ["N", 0.5, 0.0, 0.0714], ["N", 0.6667, 0.3333, 0.0714], ["N", 0.8333, 0.6667, 0.0714], ["N", 0.8333, 0.1667, 0.0714], ["Ga", 0.0, 0.5, 0.1145], ["Ga", 0.1667, 0.8333, 0.1145], ["Ga", 0.0, 0.0, 0.1145], ["Ga", 0.1667, 0.3333, 0.1145], ["Ga", 0.3333, 0.6667, 0.1145], ["Ga", 0.3333, 0.1667, 0.1145], ["Ga", 0.5, 0.5, 0.1145], ["Ga", 0.6667, 0.8333, 0.1145], ["Ga", 0.5, 0.0, 0.1145], ["Ga", 0.6667, 0.3333, 0.1145], ["Ga", 0.8333, 0.6667, 0.1145], ["Ga", 0.8333, 0.1667, 0.1145], ["N", 0.1667, 0.6667, 0.1286], ["N", 0.3333, 1.0, 0.1286], ["N", 0.1667, 0.1667, 0.1286], ["N", 0.3333, 0.5, 0.1286], ["N", 0.5, 0.8333, 0.1286], ["N", 0.5, 0.3333, 0.1286], ["N", 0.6667, 0.6667, 0.1286], ["N", 0.8333, 1.0, 0.1286], ["N", 0.6667, 0.1667, 0.1286], ["N", 0.8333, 0.5, 0.1286], ["N", 0.0, 0.8333, 0.1286], ["N", 1.0, 0.3333, 0.1286], ["Ga", 0.1667, 0.6667, 0.1717], ["Ga", 0.3333, 1.0, 0.1717], ["Ga", 0.1667, 0.1667, 0.1717], ["Ga", 0.3333, 0.5, 0.1717], ["Ga", 0.5, 0.8333, 0.1717], ["Ga", 0.5, 0.3333, 0.1717], ["Ga", 0.6667, 0.6667, 0.1717], ["Ga", 0.8333, 1.0, 0.1717], ["Ga", 0.6667, 0.1667, 0.1717], ["Ga", 0.8333, 0.5, 0.1717], ["Ga", 0.0, 0.8333, 0.1717], ["Ga", 1.0, 0.3333, 0.1717], ["N", 0.0, 0.5, 0.1859], ["N", 0.1667, 0.8333, 0.1859], ["N", 0.0, 0.0, 0.1859], ["N", 0.1667, 0.3333, 0.1859], ["N", 0.3333, 0.6667, 0.1859], ["N", 0.3333, 0.1667, 0.1859], ["N", 0.5, 0.5, 0.1859], ["N", 0.6667, 0.8333, 0.1859], ["N", 0.5, 0.0, 0.1859], ["N", 0.6667, 0.3333, 0.1859], ["N", 0.8333, 0.6667, 0.1859], ["N", 0.8333, 0.1667, 0.1859], ["Ga", 0.0, 0.5, 0.229], ["Ga", 0.1667, 0.8333, 0.229], ["Ga", 0.0, 0.0, 0.229], ["Ga", 0.1667, 0.3333, 0.229], ["Ga", 0.3333, 0.6667, 0.229], ["Ga", 0.3333, 0.1667, 0.229], ["Ga", 0.5, 0.5, 0.229], ["Ga", 0.6667, 0.8333, 0.229], ["Ga", 0.5, 0.0, 0.229], ["Ga", 0.6667, 0.3333, 0.229], ["Ga", 0.8333, 0.6667, 0.229], ["Ga", 0.8333, 0.1667, 0.229], ["N", 0.1667, 0.6667, 0.2431], ["N", 0.3333, 1.0, 0.2431], ["N", 0.1667, 0.1667, 0.2431], ["N", 0.3333, 0.5, 0.2431], ["N", 0.5, 0.8333, 0.2431], ["N", 0.5, 0.3333, 0.2431], ["N", 0.6667, 0.6667, 0.2431], ["N", 0.8333, 1.0, 0.2431], ["N", 0.6667, 0.1667, 0.2431], ["N", 0.8333, 0.5, 0.2431], ["N", 0.0, 0.8333, 0.2431], ["N", 1.0, 0.3333, 0.2431], ["H", 0.3333, 1.0, 0.2656], ["H", 0.1667, 0.1667, 0.2656], ["H", 0.3333, 0.5, 0.2656], ["H", 0.5, 0.8333, 0.2656], ["H", 0.6667, 0.6667, 0.2656], ["H", 0.6667, 0.1667, 0.2656], ["H", 0.8333, 0.5, 0.2656], ["H", 0.0, 0.8333, 0.2656], ["H", 1.0, 0.3333, 0.2656], ["O", 0.9604, 0.1511, 0.8077], ["Zr", 0.4101, 0.3245, 0.6905], ["Zr", 0.8311, 0.5002, 0.6844], ["Zr", 0.1967, 0.5572, 0.933], ["O", 0.4857, 0.3136, 0.9104], ["O", 0.1719, 0.4635, 0.7603], ["O", 0.3251, 0.7658, 0.9113], ["O", 0.6221, 0.6642, 0.7137], ["O", 0.6624, 0.3286, 0.7566], ["O", 0.2608, 0.0219, 0.8955], ["Zr", 0.2015, 0.6931, 0.6844], ["Zr", 0.1436, 0.9858, 0.9344], ["Zr", 0.4792, 0.1372, 0.8848], ["O", 0.505, 0.4594, 0.9596], ["O", 0.1274, 0.4978, 0.8213], ["O", 0.9636, 0.8681, 0.9027], ["O", 0.402, 0.1357, 0.7056], ["O", 0.1929, 0.179, 0.7082], ["O", 0.0261, 0.2677, 0.7251], ["Al", 0.4917, 0.8851, 0.7339], ["O", 0.6334, 0.2335, 0.8542], ["O", 0.6971, 0.6819, 0.769], ["O", 0.1075, 0.7492, 0.8477], ["O", 0.7498, 0.3381, 0.9127], ["O", 0.2009, 0.3869, 0.9579], ["Zr", 0.6565, 0.2629, 0.799], ["O", 0.4338, 0.1602, 0.8005], ["O", 0.3271, 0.173, 0.6579], ["O", 0.2191, 0.8485, 0.7143], ["O", 0.4282, 0.3657, 0.7411], ["O", 0.8304, 0.1297, 0.6597], ["Zr", 0.2913, 0.6102, 0.7908], ["O", 0.0196, 0.5449, 0.6597], ["O", 0.8724, 0.5616, 0.8648], ["O", 0.5813, 0.0678, 0.912], ["Zr", 0.0133, 0.1632, 0.6851], ["O", 0.6288, 0.8132, 0.9057], ["O", 0.6494, 0.304, 0.9634], ["Zr", 0.5358, 0.8951, 0.8386], ["O", 0.8282, 0.6466, 0.6603], ["O", 0.7963, 0.6466, 0.9584], ["O", 0.415, 0.5349, 0.7963], ["O", 0.6168, 0.3983, 0.7045], ["O", 0.8219, 0.1772, 0.9581], ["O", 0.0462, 0.9708, 0.8408], ["Zr", 0.2297, 0.3302, 0.7423], ["Zr", 0.1804, 0.1265, 0.8696], ["Al", 0.6818, 0.1825, 0.9426], ["O", 0.3572, 0.7823, 0.7628], ["O", 0.1981, 0.8498, 0.6591], ["Al", 0.7059, 0.9864, 0.6808], ["O", 0.9045, 0.9557, 0.7696], ["O", 0.3717, 0.2073, 0.8531], ["O", 0.8167, 0.3278, 0.7119], ["O", 0.5994, 0.4378, 0.7978], ["O", 0.4929, 0.0385, 0.7508], ["O", 0.1158, 0.5447, 0.8909], ["Zr", 0.1943, 0.9985, 0.6905], ["O", 0.1299, 0.3078, 0.6577], ["Zr", 0.5104, 0.8627, 0.9346], ["O", 0.1587, 0.9036, 0.7784], ["Zr", 0.917, 0.7632, 0.8629], ["Zr", 0.5984, 0.1968, 0.719], ["O", 0.8346, 0.3955, 0.8201], ["Zr", 0.8006, 0.8232, 0.7319], ["O", 0.3956, 0.7479, 0.7073], ["O", 0.712, 0.3404, 0.6576], ["O", 0.513, 0.4998, 0.8454], ["O", 0.1611, 0.1843, 0.9096], ["O", 0.0459, 0.5315, 0.9583], ["O", 0.169, 0.8586, 0.9588], ["Zr", 0.0528, 0.7462, 0.742], ["Zr", 0.251, 0.7172, 0.8699], ["O", 0.6936, 0.6153, 0.9068], ["Zr", 0.0631, 0.041, 0.7977], ["Zr", 0.9568, 0.39, 0.7446], ["Zr", 0.3269, 0.3376, 0.9335], ["O", 0.8139, 0.2291, 0.7716], ["O", 0.6018, 0.0497, 0.8059], ["Zr", 0.6631, 0.4505, 0.934], ["O", 0.1945, 0.2789, 0.8391], ["O", 0.0407, 0.0116, 0.6617], ["Zr", 0.4731, 0.6401, 0.6852], ["O", 0.4846, 0.4872, 0.6587], ["O", 0.6238, 0.8301, 0.6596], ["O", 0.0149, 0.8905, 0.7207], ["O", 0.3615, 0.6941, 0.9608], ["O", 0.5346, 0.0142, 0.9631], ["O", 0.4307, 0.7024, 0.858], ["O", 0.7296, 0.7426, 0.8551], ["Zr", 0.6589, 0.651, 0.8134], ["O", 0.0115, 0.585, 0.7735], ["O", 0.5926, 0.018, 0.7019], ["Zr", 0.3957, 0.3308, 0.8167], ["Zr", 0.536, 0.6178, 0.8821], ["O", 0.8688, 0.6949, 0.8153], ["Zr", 0.7638, 0.0261, 0.7831], ["Zr", 0.8277, 0.3621, 0.871], ["O", 0.6638, 0.8522, 0.8118], ["Zr", 0.6316, 0.4957, 0.7479], ["O", 0.8313, 0.978, 0.7029], ["O", 0.8399, 0.6285, 0.7293], ["O", 0.2223, 0.2202, 0.782], ["Zr", 0.9796, 0.5943, 0.8176], ["O", 0.9644, 0.9541, 0.9578], ["O", 0.3654, 0.51, 0.9085], ["Al", 0.0519, 0.3087, 0.8314], ["O", 0.6585, 0.8301, 0.9608], ["O", 0.0464, 0.5809, 0.7159], ["O", 0.6545, 0.9044, 0.7489], ["O", 0.4253, 0.9489, 0.8643], ["Zr", 0.788, 0.8006, 0.9332], ["O", 0.3481, 0.8013, 0.8167], ["O", 0.3291, 0.4575, 0.7049], ["Zr", 0.3618, 0.9576, 0.7858], ["O", 0.2863, 0.158, 0.9592], ["O", 0.9374, 0.2747, 0.8604], ["O", 0.3197, 0.6479, 0.6563]]}, "definitions": "The barrier for holes is the channel's valence edge less the insulator's, and that for electrons is the insulator's conduction edge less the channel's. By our own rule, the glass's valence edge passes over one filled level for every 20 anions, which in oxides usually puts it 0.2 to 0.7 eV under the highest, and with nitrogen can put it further. Its conduction edge passes over up to as many empty levels that are spread over fewer than ten atoms.", "run_times": ["r²SCAN and HSE06 on the channel's crystal (4 atoms): 11 s on 16 vCPUs (Intel Xeon).", "melt, quench and vibrations of the glass with PET-MAD, 6 runs (103 atoms): 2,084 to 2,220 s each on 4 vCPUs (AMD EPYC).", "r²SCAN relaxation of the glass in the DFT code, 6 runs (103 atoms): 127 to 911 s each on 16 vCPUs (AMD EPYC, Intel Xeon).", "levels of the glass in the DFT code, once with HSE06 and twice with dielectric-dependent PBE0, 6 runs (103 atoms): 203 to 425 s each on 16 vCPUs (AMD EPYC, Intel Xeon).", "melt and quench of the insulator on the channel with PET-MAD, 10 runs (286 atoms): 629 to 1,552 s each on 16 vCPUs (AMD EPYC, Intel Xeon).", "r²SCAN relaxation of the stack in the DFT code, 10 runs (376 atoms): 419 to 1,064 s each on 16 vCPUs (AMD EPYC, Intel Xeon)."]}